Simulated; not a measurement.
{"formula": "V2Pd4Au3", "space_group": "C2/m", "property": "orbital make-up of the electronic states", "method": {"name": "r²SCAN, with Löwdin's projections of the states", "program": "our DFT code", "known_error": "In our tests on 61 crystals, our DFT code and VASP agreed within 0.05 eV on a centre and 1 point on a share nine times in ten, but another choice of orbitals often changes a share by 10 to 60% of itself, and typically moves a centre by 0.1 eV, or by 0.3 for an early metal's d and 0.7 for a metal's p."}, "notes": ["Our DFT code projects the states on free atoms' orbitals, made orthogonal by Löwdin's method, and our own script averages over energy, so counts and shares are approximate.", "A shell's centre is the mean energy of the middle 80% of its filled states, over all its element's atoms, and its marks are the means around their 10% and 90% points. Its count includes its share of the bonds, so a formally empty shell has one too.", "Energies are from the Fermi level, and states are counted down to −12 eV, or −17 for V 3d. A shell may have gaps between its marks, so its centre is a mean and needn't be a level. Weight in a distant band can pull a mark far out, and the centre too.", "Densities of states are of both spins, and are converged to about 5%, except beside narrow peaks and in dips. Those at the Fermi level are averaged over about 0.1 eV, so beside a steep edge they take in its tail.", "The rest of the states lies in shells that aren't named, such as most elements' outer s, or in no orbital, as between the atoms. Most metals' empty p shells aren't projected on, so their neighbours' counts and shares take in part of that weight.", "These states are calculated without spin–orbit coupling, which would split Au 5d.", "The remaining notes are on the crystal's structure and ground state.", "r²SCAN can give a metal moments that are too large, or that the real one lacks, and can choose the wrong order."], "caution": "The crystal's structure or ground state is in some doubt; see the notes after the results.", "structure": {"cell": {"a": 9.196, "b": 2.817, "c": 11.633, "beta": 111.26}, "sites": [["V", "4i", 0.4481, 0, 0.7797], ["Pd", "4i", 0.2185, 0, 0.8864], ["Pd", "4i", 0.324, 0, 0.3246], ["Au", "2a", 0, 0, 0], ["Au", "4i", 0.1067, 0, 0.4396]], "relaxed_in": "r²SCAN", "starting_structure": "a calculated one from the Alexandria database"}, "values": {"filled_shells": {"V 3d": {"electrons_per_atom": 3.8, "centre_eV": -1.55, "lower_mark_eV": -4.6, "upper_mark_eV": -0.2}, "Pd 4d": {"electrons_per_atom": 9.3, "centre_eV": -2.83, "lower_mark_eV": -5.0, "upper_mark_eV": -1.1}, "Au 5d": {"electrons_per_atom": 9.7, "centre_eV": -4.65, "lower_mark_eV": -6.2, "upper_mark_eV": -2.2}}, "states_at_the_fermi_level_per_eV_per_atom": 0.63, "mean_states_per_eV_per_atom_in_ranges_from_the_fermi_level": {"−1.5 to 0 eV": 0.99, "−0.3 to 0 eV": 0.72, "0 to 0.3 eV": 0.58, "0 to 1.5 eV": 0.57}, "shares_at_the_fermi_level_percent": {"V 3d": 45, "Pd 4d": 27, "Au 5d": 6, "the rest": 22}, "states_at_the_fermi_level_per_eV_per_atom_of_its_element": {"V 3d": 1.29, "Pd 4d": 0.38, "Au 5d": 0.12}}, "ground_state": {"method": "r²SCAN", "program": "our DFT code", "energy_above_hull_meV_per_atom": 41, "magnetic_order": "antiferromagnetic"}, "notes_on_the_results": {"notes": ["Within 1.5 eV of the Fermi level the density of states, per eV and atom and averaged over about 0.1 eV, is highest (1.19) at −1.00 eV. Within 1.5 eV of the Fermi level it is lowest (0.50) at +1.20 eV.", "The remaining notes are on the crystal's structure and ground state.", "In its magnetic order, a distortion strains the crystal by up to 0.4%, which is averaged out in the structure that is given."]}, "run_times": {"this_property": ["Our DFT code, r²SCAN single point with density of states (18 atoms, 224 k-points, 1,008-point k-mesh for the density of states, spin-polarised): 3.7 min on 16 vCPUs (AMD EPYC)."]}}